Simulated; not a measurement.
{"formula": "TaVC2", "space_group": "R-3m", "property": "magnetocrystalline anisotropy and orbital moments", "method": {"name": "r²SCAN with spin–orbit coupling, in the projected form, by second variation, summed by tetrahedra", "program": "dft", "known_error": "On 20 ferromagnetic metals in our tests, given their measured structures and orders, it had the measured easy direction for 16 and the anisotropy constant within a factor of two for 10, but another order can reverse its sign. r²SCAN has no unique form for spins that can tilt. On 60 random magnets with small cells, in the DFT code but with smearing, older PAW data and coarser k-meshes, the spin–orbit part in its multicollinear form, which we trust less, differed from the projected form's by a median of 21%, and had the other sign for 6. In the projected form, second variation came within 10% of self-consistent runs for 56 of the 58 of those that had both."}, "notes": ["With so heavy an element, second variation can be a third off a self-consistent result.", "The anisotropy is for 0 K, and includes the dipolar energy. We haven't tested the orbital moments against measurements.", "The remaining notes are on the crystal's structure and ground state.", "r²SCAN can give a metal moments that are too large, or that the real one lacks, and can choose the wrong order."], "caution": "The crystal's structure or ground state is in some doubt; see the notes after the results.", "values": {"anisotropy_constant_MJ_per_m3": 0.036, "anisotropy_energy_meV_per_magnetic_atom": 0.0092, "easy_axis": "a", "hard_axis": "[0.50 1 −0.22]", "direction_is_clear_of_the_k_point_error": true, "orbital_moments_μB": {"spins along a": {"Ta": -0.004, "V": 0.002}, "spins along [0.50 1 0.14]": {"Ta": 0.0, "V": -0.003}}}, "structure": {"cell": {"a": 3.074, "c": 14.85}, "sites": [["Ta", "3a", 0, 0, 0], ["V", "3b", 0, 0, 0.5], ["C", "6c", 0, 0, 0.2466]], "relaxed_in": "r²SCAN", "starting_structure": "a calculated one from the Alexandria database"}, "ground_state": {"method": "r²SCAN", "program": "dft", "energy_above_hull_meV_per_atom": 62, "magnetic_order": "antiferromagnetic"}, "notes_on_the_results": {"notes": ["In the calculated order, spins are opposed in 2/3 of the V–V pairs at 3.07 Å. The real crystal's pattern can be another.", "Spin–orbit coupling is added to the collinear state by second variation. In r²SCAN the spin moments within atomic spheres are V ±0.62 μB.", "The easiest direction is a. Spins along [0.50 1 0.14] cost 0.0092 meV per magnetic atom more, and along [0.50 1 −0.22], the hardest, 0.0264. The barrier between the first two is K = 0.0364 MJ/m³, to within about 0.0118 from the k-points and how they are summed. The order has less symmetry than the crystal, and this is for the domain whose spins are reversed by the shortest step along [110] and kept by that along a.", "In meV per magnetic atom, the energy along [0.50 1 0.14] less that along a is made of +0.0065 from spin–orbit coupling in second variation with smearing, −0.0008 from removing the smearing and +0.0035 from the dipolar fields between the atoms (without a sample's shape). Half the change in each element's spin–orbit energy is Ta +0.0176, V −0.0084, C +0.0001. That splits what two elements cause together equally between them, and would add up to the first part if second order were exact. Here the shares add up to +0.0093, which is far from it, so they are at best a rough guide to which element causes the anisotropy.", "Orbital moments are means over a site's atoms, projected on orthogonalised (Löwdin) atomic orbitals, in second variation, and positive where parallel to the atom's spin.", "The dipolar part is summed over the spin density of the run without spin–orbit coupling. It leaves out each atom's field on itself, taking an atom to be all the points that lie nearest to it. With touching spheres as the atoms, it would be +0.0032 meV per magnetic atom, in place of +0.0035.", "In its projected form, r²SCAN sees the spin density only along the direction that is being tested, so a tilt of the spins away from that direction has no exchange field.", "The finest k-mesh has 3,456 points. The directions' energies are summed on it by tetrahedra, which have no smearing but converge more slowly with the k-mesh. The density, the spin and orbital moments and the elements' shares have a Gaussian smearing of 0.1 eV. The PAW data and the cutoff, of 429 eV, are the defaults of the DFT code.", "The remaining notes are on the crystal's structure and ground state.", "In its magnetic order, a distortion strains the crystal by up to 0.2%, which is averaged out in the structure that is given."]}, "run_times": {"this_property": ["r²SCAN single point (8 atoms, 432 k-points, spin-polarised): 21 s on 4 vCPUs (Intel Xeon).", "NumPy and SciPy, dipolar sum over the spin density: 3 s on 4 vCPUs (Intel Xeon).", "r²SCAN single point with force-theorem magnetic anisotropy, continued from the converged state (8 atoms, 432 k-points, 3,456-point k-mesh for the non-self-consistent bands, spin-polarised): 5.8 min on 4 vCPUs (Intel Xeon).", "Together these used 25 vCPU-minutes."]}}